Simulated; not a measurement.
{"formula": "SrAl12O19", "space_group": "P6_3/mmc", "property": "effective masses", "method": {"name": "r²SCAN without spin–orbit coupling or phonons, as the bare bands' conductivity masses, averaged over each edge's carriers at 300 K", "program": "The DFT code and BoltzTraP2 26.3.1", "known_error": "In our tests against HSE06 with spin–orbit coupling, r²SCAN's mean masses were 8% off for the electrons of 12 semiconductors and 13% off for the holes of nine, which were mostly too light."}, "notes": ["A carrier's mass is the harmonic mean over directions.", "The distance to the next band is the least at one k-point, among the states within 0.1 eV of the edge.", "Values are capped at 50 mₑ. A heavier mass is only rough, and the interpolation's noise can make it far too light.", "The remaining notes are on the crystal's structure and ground state.", "The gap in r²SCAN is typically 20 to 30% too narrow, by our tests."], "structure": {"cell": {"a": 5.572, "c": 21.921}, "sites": [["Sr", "2c", "1/3", "2/3", 0.25], ["Al", "2a", 0, 0, 0], ["Al", "2b", 0, 0, 0.25], ["Al", "4f", "1/3", "2/3", 0.5284], ["Al", "4f", "1/3", "2/3", 0.6906], ["Al", "12k", 0.1682, 0.3364, 0.1088], ["O", "4e", 0, 0, 0.1496], ["O", "4f", "1/3", "2/3", 0.0543], ["O", "6h", 0.8184, 0.6368, 0.25], ["O", "12k", 0.1548, 0.3096, 0.552], ["O", "12k", 0.4976, 0.9952, 0.1482]], "relaxed_in": "r²SCAN", "starting_structure": "a calculated one from the Materials Project"}, "values": {"electron_mass_mₑ": 0.46, "electron_masses_by_direction_mₑ": {"in the ab plane": 0.42, "along c": 0.55}, "electron_density_of_states_mass_mₑ": 0.45, "effective_density_of_conduction_states_at_300_K_per_cm3": 7.7e+18, "conduction_bottom_at": "Γ", "distance_to_the_next_conduction_band_eV": 0.07, "hole_mass_mₑ": 1.8, "hole_masses_by_direction_mₑ": {"in the ab plane": 1.2, "along c": "over 50"}, "hole_density_of_states_mass_mₑ": 2.6, "effective_density_of_valence_states_at_300_K_per_cm3": 1.1e+20, "valence_top_at": "Γ", "distance_to_the_next_valence_band_eV": 0.0}, "ground_state": {"method": "r²SCAN", "program": "dft", "energy_above_hull_meV_per_atom": 0, "magnetic_order": "none"}, "notes_on_the_results": {"notes": ["Holes, whose edge lies at Γ: 1.22 mₑ in the ab plane and 1300 along c, with a harmonic mean of 1.83. Their density-of-states mass, with all bands and valleys, is 2.63 mₑ. Two bands meet at the edge."]}, "run_times": {"this_property": ["r²SCAN single point with band energies, 6 runs (64 atoms, 32 k-points): from 23 s (bands at 20 k-points) to 3.3 min (bands at 320 k-points) on 16 vCPUs, summing to 7.8 min.", "BoltzTraP2, band interpolation and Boltzmann transport (64 atoms, 9 bands, 107 irreducible k-points): 8 s on 4 vCPUs (Intel Xeon).", "Together these used 2.1 vCPU-hours."]}}